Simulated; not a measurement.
{"formula": "Ga8SbAs7", "space_group": "F-43m", "property": "point defect", "of": {"defect": "Cr on Ga's site", "site": ["Ga", "16e", 0.1295, 0.1295, 0.1295]}, "method": {"name": "HSE06 supercell at one k-point, with the atoms relaxed from where r²SCAN left them after a search in PBEsol, and corrected for its size, with r²SCAN's changes of energy in a larger supercell of 128 atoms", "program": "VASP 6.6.1, with our DFT code for the band gap and the permittivities, and pydefect 0.10.1 for the correction", "known_error": "Twelve levels of V to Ni in five semiconductors, none an oxide or halide, lay 0.2 eV too near the valence band on average and up to 0.75; those tests had no larger supercell and no relaxation in the hybrid."}, "notes": ["Where Cr has a partly filled d or f shell, its levels are less sure, since its starting structures and spins are r²SCAN's, and a hybrid too can misplace such a shell.", "Only the nearest neighbours are listed, so longer bonds may be left out. An element's sites are numbered in the order in which the structure lists them.", "The remaining notes are on the crystal's structure and ground state.", "With spin–orbit coupling a gap in r²SCAN is usually too narrow, so it needn't be nearer the real one than the gap without."], "caution": "Some of these results are doubtful; see the notes after them.", "structure": {"cell": {"a": 11.455}, "sites": [["Ga", "16e", 0.1295, 0.1295, 0.1295], ["Ga", "16e", 0.6247, 0.6247, 0.6247], ["Sb", "4a", 0, 0, 0], ["As", "4b", 0.5, 0.5, 0.5], ["As", "24g", 0.0001, 0.25, 0.25]], "relaxed_in": "r²SCAN", "starting_structure": "an ordered model of a disordered alloy, made by putting other elements into a structure from the Materials Project or the Crystallography Open Database and relaxing it with the learned potential PET-OMat"}, "values": {"host_band_gap_eV": 0.91, "stable_charges": null, "transition_levels": [{"charges": "+1/0", "above_valence_band_eV": null, "below_conduction_band_eV": null}, {"charges": "0/-1", "above_valence_band_eV": 0.68, "below_conduction_band_eV": 0.23}], "capture_of_a_carrier": {"charge_before": -1, "captures": "hole", "zero_phonon_line_eV": 0.68, "relaxation_energy_eV": 0.13, "mean_phonon_energy_meV": 23, "huang_rhys_factor": 5.6, "classical_barrier_to_nonradiative_capture_eV": 0.6, "emission_peak_if_radiative_eV": 0.55, "emission_width_at_300_K_eV": 0.2}}, "ground_state": {"method": "r²SCAN", "program": "our DFT code", "energy_above_hull_meV_per_atom": 18, "magnetic_order": "none"}, "notes_on_the_results": {"notes": ["Charges from +3 to −1 were calculated, in a supercell of 64 atoms whose images lie 11.5 Å apart. There, at one mean-value k-point, away from Γ, VASP relaxed 62 defect structures with PBEsol, and then, with r²SCAN, the best at each charge that the defect held. A relaxation stops, often at its first step in the second functional, once it is predicted to gain under 4 meV more in the first or 8 meV in the second, and that gain is counted. One that runs out of steps may have up to 50 meV left. The size correction (after Kumagai and Oba) uses a static permittivity of 13.2, from our DFT code's perturbation theory with r²SCAN. That functional gives this crystal a direct gap of only 0.55 eV, so the permittivity is a rough one, from a coarse k-mesh that avoids the points of high symmetry. Each of two sites of Ga had its own search through the charges. The numbers here are for the site Ga1, on which the defect costs least in r²SCAN, to within 0.05 eV, at a charge of 0.", "VASP then relaxed the perfect cell and four of the defect's structures in HSE06, on the same lattice. The perfect cell's atoms hardly moved. The valence-band top is the perfect cell's highest level, moved by r²SCAN's step from its k-point to the true top, and the gap of 0.9 eV is HSE06's by our DFT code. These values leave out spin–orbit coupling, which narrows the ground state's gap by 0.14 eV.", "A carrier is widely spread in the hybrid. In so small a cell its exchange with itself and the size correction then make its level too deep, so that isn't settled.", "With r²SCAN, VASP also relaxed the states that are stable or nearly so in a larger supercell, of 128 atoms whose images lie 16.2 Å apart, and corrected them likewise. That changed their energies by −0.01 eV at +1, +0.13 eV at 0 and +0.13 eV at −1. HSE06 wasn't run in that cell, and its energies at those charges are given the same changes.", "As the Fermi level rises through the gap, the defect's charge seems to go from +1 to 0, then −1. (+1/0) isn't settled, and came out 0.01 eV above the valence-band top and 0.91 eV below the conduction-band bottom. (0/−1) lies 0.68 eV above the valence-band top and 0.23 eV below the conduction-band bottom.", "Counting from the valence-band top, the study from r²SCAN's energies, in the same gap, has (0/−1) at 0.80 eV.", "At a charge of +1, with two unpaired electrons and 76% of the atoms' spin on one Cr, it has 3 As at 2.43 to 2.46 Å and 1 Sb at 2.61 Å, where Ga had 3 As at 2.45 Å and 1 Sb at 2.57 Å. At a charge of 0, with three unpaired electrons and 84% of the atoms' spin on one Cr, it has 3 As at 2.45 to 2.48 Å and 1 Sb at 2.61 Å, where Ga had 3 As at 2.45 Å and 1 Sb at 2.57 Å. At a charge of −1, with four unpaired electrons and 89% of the atoms' spin on one Cr, it has 3 As at 2.47 Å and 1 Sb at 2.60 Å, where Ga had 3 As at 2.45 Å and 1 Sb at 2.57 Å.", "In HSE06 some of the charge is in a band at a charge of +3, so that state is left out.", "The defect's own relaxation in HSE06 gained 0.03 eV at +1, 0.01 eV at 0 and 0.02 eV at −1. At a charge of +1 a carrier has a wide orbital, which in so small a cell gains up to 0.09 eV too much by exchange with itself, so it may be bound that much less.", "At a charge of −1 the defect can capture a hole from the valence-band top, which frees 0.68 eV. The atoms then move, by 2.2 amu^½ Å in mass-weighted distance, and give 0.13 eV to phonons, so the emission peaks at 0.55 eV. By the forces that set off that motion, the phonons' mean energy is 23 meV, and so the Huang–Rhys factor is 5.6. That makes the band 0.13 eV wide at half its height in the cold, and 0.20 eV at 300 K. The two states' parabolas cross 0.60 eV up, which is the classical barrier to capture without light. Any error in HSE06's gap passes into these energies. Stiff modes rule the phonons' mean energy, so the Huang–Rhys factor is a lower bound. This isn't the light of a transition within Cr's own d or f shells, which wasn't calculated. In our one test, HSE06 put the emission of C in GaN 0.6 eV too low.", "The levels on the other site are only for information, and are from r²SCAN's energies in the first supercell, counted from HSE06's valence-band top. On Ga2 it costs 0.12 eV more in mid-gap, and has (0/−1) at 0.67 eV.", "The remaining notes are on the crystal's structure and ground state.", "Without spin–orbit coupling, a narrow gap in r²SCAN of a compound of Sb, Te, Hg or Tl can be too wide as well as too narrow."]}, "run_times": {"this_property": ["Our DFT code, r²SCAN single point (16 atoms, 3×3×3 k-mesh): 9 s on 4 vCPUs (Intel Xeon Platinum 8488C).", "Our DFT code, HSE06 single point (16 atoms, 4×4×4 k-mesh): 40 s on 16 vCPUs (AMD EPYC).", "Our DFT code, r²SCAN single point with band energies (16 atoms, 4×4×4 k-mesh, bands at 4 k-points): 15 s on 4 vCPUs (Intel Xeon 6975P-C).", "Our DFT code, r²SCAN DFPT permittivity and Born charges with their ground state (16 atoms, 3×3×3 k-mesh): 7.4 min on 4 vCPUs (Intel Xeon Platinum 8175M).", "Our DFT code, r²SCAN DFPT Γ-point phonons with their ground state (16 atoms, 3×3×3 k-mesh): 15 min on 16 vCPUs (AMD EPYC).", "pydefect, finite-size charge corrections, 69 runs: 1 to 5 s each on 4 vCPUs, summing to 2.5 min.", "Its runs, timed or not, include those on the perfect crystal, and the semilocal search for the defect's structures."]}}